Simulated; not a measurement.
{"formula": "Sr2BiSbO6", "space_group": "Pn-3", "property": "relaxed structure and formation energy", "method": {"name": "r²SCAN", "program": "dft", "known_error": "On oxides and halides in our tests, it missed measured formation enthalpies by 0.07 eV per atom and volumes by 1% on average. Its competing phases and elements may have used any of our builds. Put on one zero, their energies agreed within 0.13 meV per atom in nine of ten, but about one magnetic run in fifty ended in another state."}, "notes": ["A learned potential took the relaxation's first steps, and DFT finished it. No distortion of lower symmetry was looked for, except any that an order of spins or orbitals brings, so the crystal may be unstable against one.", "The values with spin–orbit coupling rest on a further run, with no atom moved. All the others leave it out. In our tests on four compounds of Pb, formation energies lay 0.12 eV per atom below measured enthalpies on average without the coupling, and 0.03 below with it.", "The hull is built from a list of measured and predicted phases of these elements, in the same method. Most of those were relaxed by a learned potential and then loosely by DFT, which in a few left the potential's cell as it was.", "Without spin–orbit coupling, which lowers free atoms of Tl, Pb, Bi and Po, the cohesive energy is too high.", "A label such as Sr1 counts that element's sites, in the structure's order.", "The relaxed crystal is itself among the listed phases, one from the Materials Project.", "With spin–orbit coupling a gap in r²SCAN is usually too narrow, so it needn't be nearer the real one than the gap without."], "caution": "Some of these results are doubtful; see the notes after them.", "structure": {"origin_choice": 2, "cell": {"a": 8.415}, "sites": [["Sr", "2a", 0.25, 0.25, 0.25], ["Sr", "6d", 0.25, 0.75, 0.75], ["Bi", "4b", 0, 0, 0], ["Sb", "4c", 0.5, 0.5, 0.5], ["O", "24h", 0.0348, 0.5423, 0.7695]], "relaxed_in": "r²SCAN", "before_relaxation": {"source": "a calculated one from the Materials Project", "space_group": "Pn-3", "origin_choice": 2, "cell": {"a": 8.513}, "sites": [["Sr", "2a", 0.25, 0.25, 0.25], ["Sr", "6d", 0.25, 0.75, 0.75], ["Bi", "4b", 0, 0, 0], ["Sb", "4c", 0.5, 0.5, 0.5], ["O", "24h", 0.0359, 0.5445, 0.7689]]}}, "values": {"formation_energy_eV_per_atom": -2.201, "energy_above_hull_meV_per_atom": 41, "cohesive_energy_eV_per_atom": 4.75, "band_gap_eV": 2.51, "gap_is_direct": false, "least_direct_gap_eV": 3.15, "density_g_per_cm3": 6.71, "volume_Å3_per_atom": 14.89, "magnetic_order": "none", "formation_energy_with_spin_orbit_eV_per_atom": -2.144, "band_gap_with_spin_orbit_eV": 2.09, "least_direct_gap_with_spin_orbit_eV": 2.55, "dimensions_of_bonding": 3, "is_polar": false, "nearest_neighbours_Å": {"Sb–O": 1.99, "Bi–O": 2.31, "Sr–O": 2.52}, "neighbours": {"Sr1": "12 O at 2.97 Å [SrO₁₂ icosahedron]", "Sr2": "8 O (4 at 2.52 and 4 at 3.06 Å) [distorted SrO₈ cube; 4 more O at 3.44 Å]", "Bi": "6 O at 2.31 Å [BiO₆ octahedron]", "Sb": "6 O at 1.99 Å [SbO₆ octahedron]", "O": "1 Sb at 1.99 Å, 1 Bi at 2.31 Å and 3 Sr (1 at 2.52, 1 at 2.97 and 1 at 3.06 Å)"}, "shortest_distances_of_other_pairs_Å": {"Sr–Bi": 3.64, "Sr–Sb": 3.64}, "lowest_mixture_of_other_formulas": [{"formula": "Sr2Sb2O7", "space_group": "Imma", "share_of_atoms": 0.412, "formation_energy_eV_per_atom": -2.335, "structure_is_from": "the Materials Project"}, {"formula": "SrBi2O4", "space_group": "C2/m", "share_of_atoms": 0.35, "formation_energy_eV_per_atom": -1.855, "structure_is_from": "the Materials Project"}, {"formula": "Sr6Sb2O11", "space_group": "P1", "share_of_atoms": 0.237, "formation_energy_eV_per_atom": -2.655, "structure_is_by_analogy": true}], "energy_above_that_mixture_meV_per_atom": 41}, "notes_on_the_results": {"notes": ["Through its 12 O, Sr1 shares faces with 4 Bi and 4 Sb, edges with 6 Sr, and corners with 12 Sr. Through its 8 O, Sr2 shares edges with 6 Sr, 4 Bi and 4 Sb, and corners with 4 Sr. Through its 6 O, Bi shares faces with 2 Sr, edges with 6 Sr, and corners with 6 Sb. Through its 6 O, Sb shares faces with 2 Sr, edges with 6 Sr, and corners with 6 Bi.", "The formation energy is relative to fcc Sr (ferromagnetic in r²SCAN, unlike the real metal; the moments lower that metal by about 8 meV per Sr atom), rhombohedral Bi, rhombohedral Sb and O₂ molecules.", "Another structure of this formula, one from Alexandria in space group P2_1/c, lies 37 meV per atom below the crystal. That structure has a formation energy of −2.238 eV per atom and 14.7 Å³ per atom, and is listed with 20 atoms in its primitive cell. On its own mesh of k-points, that structure's gap is 2.7 eV in r²SCAN.", "No moments survive from a start with parallel spins.", "The band gap is indirect, from Γ to R. The least direct gap lies at R.", "Its band edges weren't searched for again with spin–orbit coupling, so its gap with that may be too wide.", "Without spin–orbit coupling, a wide gap in r²SCAN of an oxide of Bi is typically within about 10% of the measured edge of absorption."]}, "run_times": {"relaxation_and_ground_state": ["The learned potential PET-MAD, first guess at the structure, which DFT may not use (40 atoms): 14 s on 4 vCPUs (Intel Xeon).", "r²SCAN single point, 2 runs (40 atoms): 11 s (3×3×3 k-mesh, spin-polarised) and 14 s (5×5×5 k-mesh) on 16 vCPUs (Intel Xeon).", "r²SCAN single point (40 atoms, 3×3×3 k-mesh): 22 s on 4 vCPUs (Intel Xeon).", "r²SCAN relaxation (40 atoms, 3×3×3 k-mesh, 5 steps): 15 s on 16 vCPUs (Intel Xeon).", "r²SCAN single point with band energies, 2 runs (40 atoms, 3×3×3 k-mesh): 16 s (bands at 18 k-points) and 22 s (bands at 31 k-points) on 16 vCPUs (Intel Xeon).", "r²SCAN+SOC single point with band energies (40 atoms, 3×3×3 k-mesh, bands at 9 k-points): 46 s on 16 vCPUs (Intel Xeon).", "Together these used 35 vCPU-minutes."]}}